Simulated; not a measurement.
{"material": "amorphous Si₅₁B₃₁Al₁₈ oxide", "nominal_atomic_percent": {"Al": 6.53, "B": 11.25, "O": 63.7, "Si": 18.51}, "how_its_cells_were_made": "The learned potential PET-MAD-S 1.6 cooled 6 melts of about 101 atoms (starting temperature 4300 to 4500 K) at 120 K/ps, with its pressure corrected to DFT's, to 45% of their starting temperature, and then to 300 K in a few ps. VASP, in r²SCAN+rVV10 without spin, then relaxed each glass's atoms and volume at 0 K. Springs kept the hot anions from pairing. So fast a quench leaves more disorder than a real glass has, and the composition may really crystallise or unmix.", "cell": "Number 6 of 6. One cell's values scatter about the glass's.", "atoms_in_the_cell": {"Al": 7, "B": 11, "O": 63, "Si": 18}, "structure": {"method": "A learned potential's quench, last relaxed in r²SCAN+rVV10 by our DFT code.", "cubic_cell_side_angstrom": 10.979, "positions_angstrom": {"Al": [[6.74, 4.91, 10.82], [2.55, 0.91, 5.09], [7.81, 7.82, 0.15], [1.2, 4.43, 7.3], [8.66, 7.39, 6.73], [8.06, 6.42, 2.4], [1.84, 6.37, 5.54]], "B": [[5.29, 10.37, 1.28], [5.12, 0.12, 6.29], [10.64, 7.52, 10.84], [7.22, 9.72, 6.99], [10.31, 0.39, 10.4], [7.24, 2.49, 9.82], [10.73, 4.41, 4.97], [2.0, 8.86, 6.99], [10.07, 6.53, 4.23], [8.94, 2.42, 8.12], [0.9, 8.39, 1.85]], "O": [[2.16, 0.01, 3.67], [2.59, 10.11, 7.0], [9.4, 0.47, 0.44], [8.56, 6.11, 7.9], [3.99, 7.45, 10.23], [0.74, 6.17, 7.23], [6.99, 5.26, 6.07], [9.45, 8.14, 10.84], [4.42, 0.72, 7.3], [0.06, 1.06, 2.48], [6.04, 2.28, 9.13], [3.3, 2.47, 5.09], [4.95, 3.43, 6.93], [7.31, 8.45, 6.58], [9.79, 3.93, 4.11], [0.56, 7.51, 0.88], [3.95, 4.01, 9.21], [8.68, 2.01, 2.63], [7.3, 3.3, 10.89], [7.02, 5.55, 3.42], [2.69, 4.78, 6.31], [0.07, 6.8, 9.72], [9.95, 8.27, 7.77], [6.43, 4.78, 8.73], [2.78, 0.49, 9.39], [10.32, 10.51, 6.66], [0.41, 1.21, 10.38], [2.96, 6.25, 4.24], [8.87, 10.4, 2.77], [2.28, 0.42, 1.06], [6.49, 9.71, 3.82], [1.09, 1.26, 5.93], [4.62, 9.83, 0.25], [6.5, 8.27, 10.12], [3.8, 6.95, 1.79], [10.22, 10.41, 9.42], [6.35, 10.61, 6.43], [1.49, 8.49, 8.23], [6.68, 10.4, 1.28], [9.43, 1.51, 5.13], [4.51, 9.49, 8.7], [10.07, 1.84, 7.66], [8.37, 3.48, 7.44], [8.39, 1.96, 9.27], [0.14, 3.81, 6.09], [0.26, 5.71, 4.64], [9.43, 7.13, 5.24], [7.81, 6.07, 0.61], [2.58, 5.34, 10.95], [7.32, 3.15, 4.55], [2.5, 2.68, 10.89], [4.42, 10.96, 5.07], [4.11, 8.59, 3.81], [1.95, 8.09, 5.91], [5.18, 5.33, 0.32], [1.37, 3.97, 8.92], [4.96, 4.45, 4.64], [7.61, 8.15, 1.97], [9.69, 6.51, 2.95], [4.63, 10.79, 2.4], [1.68, 8.02, 2.9], [8.08, 10.2, 7.96], [0.54, 9.69, 1.78]], "Si": [[5.26, 3.54, 8.49], [3.53, 10.69, 8.22], [3.15, 7.42, 3.19], [10.53, 1.12, 6.27], [2.0, 1.18, 10.66], [6.57, 4.6, 4.62], [8.8, 2.63, 4.13], [7.61, 4.89, 7.52], [1.33, 0.04, 2.32], [9.52, 0.75, 2.04], [9.66, 9.94, 8.01], [0.33, 7.36, 8.26], [7.46, 9.69, 2.53], [3.92, 3.79, 5.69], [4.88, 9.98, 3.78], [2.54, 4.03, 10.01], [3.88, 6.25, 0.35], [4.96, 8.73, 10.07]]}}, "density": {"method": "The volume that VASP's r²SCAN+rVV10 gave after the learned potential's quench.", "known_error": "It was 4% from the measured density (root mean square) in 45 oxide glasses and dense films.", "g_per_cm3": 2.29}, "thermal_conductivity": {"method": "Calculated by the harmonic theory of Allen and Feldman, in r²SCAN+rVV10 without spin, by our plane-wave PAW DFT code. That relaxed the cell's atoms again at its volume, to 0.003 eV/Å, and found its force constants by perturbation theory, at 500 eV and Γ. They were interpolated to 4×4×4 wavevectors, with the long-ranged forces of the Born charges. A mode's diffusivity sums its couplings to the others by the heat flux, and we gave that sum's delta function a Gaussian's standard deviation of 1.7 meV, which is four spacings of the lower half of the modes. The modes have Bose–Einstein statistics, and the structure is frozen at every temperature. Anharmonicity, the long free paths of sound waves, any electrons' heat and a film's interfaces are left out.", "known_error": "It usually reads low, and it failed its check on films. For about 55 bulk oxide glasses at room temperature, it gave a median 0.8 of the measured value, and 0.65 to 1.1 for eight in ten. About a quarter of those were measured as diffusivities, which we multiplied by our own heat capacities. For 19 oxide and nitride films the median was 0.8 too, but that range was 0.5 to 1.6, and it predicted the changes between one laboratory's films no better than assuming none. In–Zn and In–Ga–Zn oxides read 0.45 to 0.75, and no oxide of Hf or Zr could be checked. Other temperatures are nearly unchecked, and the cold values can be much lower still, as Si₃N₄'s was at 100 K.", "cautions": ["Some of these results are doubtful; see the notes after them."], "at_300_k_w_per_m_k": 0.809, "along_x_y_and_z_at_300_k_w_per_m_k": [0.794, 0.776, 0.857], "by_temperature_w_per_m_k": {"100 K": 0.411, "150 K": 0.561, "200 K": 0.669, "250 K": 0.748, "300 K": 0.809, "400 K": 0.893, "500 K": 0.947, "600 K": 0.983}, "notes_on_the_results": {"cautions": ["In this cell, some interpolated modes away from Γ are imaginary, and are left out."]}}, "dielectric_response": {"method": "Perturbation theory in r²SCAN+rVV10 by our DFT code, on a shifted 2×2×2 mesh, with the ions' part from the harmonic modes at Γ. One soft mode can dominate that part in a cell.", "known_error": "These weren't themselves checked against measurements. In 356 oxide cells both constants were a median 2% above those of a method in VASP, whose static constant erred by about 25% against measured oxides. That one was 1.6 to 1.8 times too high for five of nine films with much La or Zr, and only 0.4 to 0.6 of the four highest measured constants, those of Nb₂O₅, SrTa₂O₆, LaLuO₃ and a bismuth borate.", "electronic_dielectric_constant": 2.26, "static_dielectric_constant": 4.66, "mean_born_charges_e": {"Al": 2.73, "B": 2.19, "O": -1.61, "Si": 3.22}}, "run_times": ["r²SCAN+rVV10 relaxation, perturbation theory with a field and Allen–Feldman sums in our DFT code (99 atoms): 387 s on 16 vCPUs (AMD EPYC)."]}